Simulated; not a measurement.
{"formula": "KSbI4", "space_group": "C2/m", "property": "refractive index and optical absorption", "method": {"name": "r²SCAN+rVV10 by independent particles, moved to HSE06's gap, without excitons, local fields, phonons or spin–orbit coupling", "program": "dft", "known_error": "In our tests on 54 crystals with direct gaps over 1.2 eV, it missed the refractive index measured below the gap by 3% on average, while Abbe numbers were about a quarter too high, and absorption near the edge was often only half the measured."}, "notes": ["Local fields would lower the index and the absorption most for light polarised perpendicular to its layers. In our tests on four layered semiconductors, that index less the one within the layers was 0.2 to 0.6 too high, so a large birefringence may be half the real one, and a small one many times too small or of the wrong sign. If p, d or f levels of Sb and I form a band edge, spin–orbit coupling mixes them, which can brighten a weak or forbidden transition, though not one that parity forbids, and can shrink the spread between polarisations.", "The onsets share the error of HSE06's gap. In our tests on 31 oxides and halides of Zn, Cd, Ga, In, Ge, Sn or Sb, HSE06's gap was nearly always narrower than the measured one, by 0.55 eV on average.", "Coordinates of k are in the reciprocal axes of the conventional cell.", "The remaining notes are on the crystal's structure and ground state.", "The gap of a halide in r²SCAN+rVV10 is typically 25 to 35% too narrow, by our tests.", "With spin–orbit coupling a gap in r²SCAN+rVV10 is usually too narrow, so it needn't be nearer the real one than the gap without."], "caution": "Some of these results are doubtful; see the notes after them.", "structure": {"cell": {"a": 13.803, "b": 4.432, "c": 8.592, "beta": 103.79}, "sites": [["K", "2a", 0, 0, 0], ["Sb", "2d", 0, 0.5, 0.5], ["I", "4i", 0.1283, 0, 0.404], ["I", "4i", 0.3623, 0, 0.17]], "relaxed_in": "r²SCAN+rVV10", "starting_structure": "a calculated one from the Alexandria database"}, "values": {"refractive_index_at_long_wavelengths": 2.44, "electronic_permittivity": 5.98, "refractive_index_at_589_nm": 2.8, "refractive_index_at_589_nm_by_polarisation": {"at 29° from c": 2.7, "at 43° from a": 2.84, "along b": 2.85}, "birefringence_at_long_wavelengths": 0.118, "birefringence_at_589_nm": 0.154, "abbe_number": null, "onset_of_direct_absorption_at_1_per_μm_eV": 2.31, "onset_above_band_gap_eV": 0.27, "onset_of_direct_absorption_at_10_per_μm_eV": 2.76, "direct_absorption_at_589_nm_per_μm": 0, "efficiency_of_an_ideal_solar_cell_0.5_μm_thick_by_direct_absorption_percent": 14.3}, "ground_state": {"method": "r²SCAN+rVV10", "program": "dft", "energy_above_hull_meV_per_atom": 47, "magnetic_order": "none"}, "notes_on_the_results": {"notes": ["Every transition is moved up by 0.37 eV, which makes the least direct gap 2.21 eV, as in HSE06. The band gap in HSE06 is 2.04 eV, and without phonons nothing is absorbed between the two.", "The transition across r²SCAN+rVV10's least direct gap, at a point near k = (0.67, 0, 0.15), is weak: its Kane energy 2|p|²/m is 0.21 eV, as a mean over polarisations. The first transition at that point whose mean Kane energy is 1 eV or more lies 1.07 eV higher.", "Some polarisation reaches 1 per μm at 2.22 eV, and at 2.51 eV all of them do, a spread of 0.29 eV. The first polarisation lies at 21° from c and the last at 34° from c, 55° apart.", "Up to 9 eV, the mean ε₂, smoothed by 0.1 eV, has a peak of 11 at 3.7 eV.", "The mean index rises by 0.4360 from 656 to 486 nm, for an Abbe number of 4.1, which doesn't count, since the crystal absorbs at or near those wavelengths.", "Sunlight (AM1.5G) offers 13.7 mA/cm² above the band gap of 2.04 eV, of which a film 500 nm thick on a mirror, with no reflection at its front, absorbs 9.0 by direct transitions. With only the radiative loss of a perfect absorber with that gap, a film's efficiency would be 14.3%.", "Spin–orbit coupling, which is left out, narrows the least direct gap by 0.35 eV, and may move the onsets by as much. The absorption at 589 nm could then be much stronger. A solar cell's efficiency could be far from this one."]}, "run_times": {"this_property": ["HSE06 single point with band energies (6 atoms, 36 k-points, bands at 8 k-points): 24 s on 16 vCPUs (Intel Xeon).", "r²SCAN+rVV10 single point with independent-particle optics (6 atoms, 80 k-points, 89 bands, k·p interpolation between the k-points): 89 s on 4 vCPUs (Intel Xeon).", "r²SCAN+rVV10 single point with independent-particle optics (6 atoms, 80 k-points, 1 k-point for the optics, 15 empty bands): 49 s on 4 vCPUs (Intel Xeon).", "Together these used 16 vCPU-minutes."]}}